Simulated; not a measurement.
{"material": "amorphous SiO₂/largely crystalline HfO₂ with an oxide layer of 75% Sr and 25% In", "family": "dipole layers between amorphous silica and largely crystalline hafnia", "design": {"dopant": "Sr", "codopant": "In", "share": 25}, "added_cations_1e14_per_cm2": {"In": 1.81, "Sr": 5.44}, "method": "Learned potentials made this structure. NEP89 quenched the two films, and PET-MAD relaxed them, and then, with every mass set to 25 u, melted the middle of the stack at 5000 K, held it at 3200 K for 4.5 ps, cooled it to 1400 K in 9 ps and then to 100 K, and relaxed it. r²SCAN at 500 eV (PAW, Γ point, dipole correction) then relaxed it for up to 12 steps, towards 0.12 eV/Å. Atoms tagged 0 stayed where the potentials put them, and those tagged 2 moved as one body. The undoped stacks' and crystalline oxides' values were calculated beforehand in the DFT code, with the same PAW files. A threshold shift is the vacuum step of a blank, which is the same stack with a layer of HfO₂, less this stack's.", "check_against_measurements": "This method missed its check: for six elements, differences between mean shifts were 0.32 V off, where 0.25 was allowed and predicting no change gives 0.44. That supports a large change's direction, and not its size. The other quantities are unchecked. No measured shift was compared for In. Measured with Sr alone, in other stacks: the most negative of five caps of unknown dose (Kirsch et al., Applied Physics Letters, 2008), whose shifts were 0.25 to 0.6 V in size (Sivasubramani et al., VLSI Symposium 2007).", "limits": "There is no silicon channel, gate metal or fixed charge, and the layer was put at the interface by hand. The potentials have no explicit long-range electrostatics. PET-MAD's energies favour large dipoles more than r²SCAN's do, so it probably exaggerates differences between layers. The slab's free faces can set its gap. The melt's height is fixed by an assumed volume for each oxide, which the added thickness mostly repeats.", "note": "This is one small glass. Its step scatters from glass to glass by 0.6 to 1.2 V, depending on the layer, so only the mean of many is a prediction. A state's shares are as the DFT code divides it among the atoms, and another division would give other shares.", "zero_of_the_shifts": "The blank only adds HfO₂ to HfO₂, which should shift nothing, yet its vacuum step lies 0.26 ± 0.05 V from that of the stack with no layer, for an unknown cause. So the zero of these shifts is unsure by about that much, and those from the blank were mostly more negative than the measured ones.", "threshold_shift_of_all_cells_V": {"mean": -1.067, "standard_error": 0.08, "cells": 127, "mean_from_the_stack_with_no_layer": -0.805}, "r2SCAN": {"vacuum_step_hafnia_less_silica_eV": -0.074, "slab_gap_eV": 3.514, "highest_filled_state_shares": {"O": 0.95, "Si": 0.0, "Hf": 0.01, "Sr": 0.01, "In": 0.03}, "lowest_empty_state_shares": {"O": 0.59, "Si": 0.07, "Hf": 0.05, "Sr": 0.1, "In": 0.19}, "threshold_shift_V": -1.511, "largest_force_left_eV_per_angstrom": 0.101, "dopants": {"In": {"effective_coordination_number": 4.86, "oxygen_bond_angstrom": 2.149, "share_of_its_oxygens_on_Si": 0.25, "share_of_its_oxygens_on_Hf": 0.62}, "Sr": {"effective_coordination_number": 4.94, "oxygen_bond_angstrom": 2.504, "share_of_its_oxygens_on_Si": 0.57, "share_of_its_oxygens_on_Hf": 0.39}}, "Si_O_Si_bridges": 44, "oxygens_on_one_Si": 8, "O_O_bonds": 0}, "structure_from_the_learned_potentials": {"cell_angstrom": [10.5, 10.5, 29.0], "elements": "O O Si O O O O Si O O O Si O O O Si O Si Si O O O O O O O Si O Si Si O O O Si O O Si O Si O Si O O O O Si O O Si O Si O O O O Si O O Si O O Si Si O O Si Si O Si Si O O O Hf O Hf O Hf Hf Hf Hf Hf O O O O O Hf O O O O O O O Hf O Hf O Hf O Hf O O Hf O Hf O Hf O O O Hf O O O O Hf O O O O O Hf O Hf Hf O O O Hf O Hf O O O O Hf O Hf O O O O O O O O Sr O In O Sr O Sr O O In Sr Sr Sr", "tags": "01110110011110011111010011011001010100000110011000001100011110110000110111122212122222121112121122212221112212111122212212121121121111112222212111111111111111111", "positions_angstrom": [[8.967, 6.445, 8.258], [2.236, 8.218, 14.152], [3.823, 2.195, 13.058], [4.872, 6.992, 9.699], [9.405, 0.626, 8.144], [8.228, 6.101, 12.839], [9.561, 4.64, 10.427], [9.169, 3.607, 6.389], [5.308, 5.463, 5.43], [9.035, 9.815, 18.208], [0.617, 4.5, 14.729], [0.347, 3.988, 11.214], [6.055, 7.139, 11.963], [7.286, 8.563, 8.022], [1.901, 3.538, 7.671], [3.423, 7.228, 13.721], [8.147, 0.436, 10.679], [2.062, 4.357, 9.022], [9.394, 0.052, 9.693], [2.842, 9.572, 9.8], [4.008, 9.13, 7.511], [3.639, 4.723, 9.273], [6.119, 5.39, 7.863], [0.86, 5.498, 8.931], [5.277, 9.512, 10.897], [9.303, 0.628, 13.059], [3.455, 10.267, 8.506], [7.566, 2.438, 12.528], [4.941, 7.907, 11.044], [6.698, 5.622, 6.311], [3.082, 10.198, 5.349], [0.148, 0.459, 10.713], [2.336, 0.606, 7.682], [1.742, 4.532, 13.591], [7.866, 4.524, 5.964], [2.498, 3.136, 13.223], [9.377, 0.523, 6.517], [7.292, 7.122, 5.955], [1.704, 3.716, 6.068], [3.676, 7.601, 5.215], [1.979, 0.696, 6.087], [3.668, 7.646, 12.098], [2.841, 5.702, 13.921], [3.804, 6.419, 7.395], [4.608, 0.813, 9.029], [6.3, 3.132, 11.717], [6.874, 10.329, 13.1], [8.884, 2.026, 6.065], [8.414, 7.812, 8.932], [9.402, 3.874, 7.974], [4.685, 5.792, 8.586], [0.396, 0.261, 5.94], [3.802, 1.086, 11.821], [1.529, 3.436, 10.245], [2.661, 4.949, 5.505], [9.754, 5.168, 8.879], [0.123, 4.007, 5.707], [1.344, 0.517, 13.112], [7.834, 0.77, 12.298], [6.719, 4.614, 11.161], [7.832, 7.068, 10.28], [7.172, 8.71, 6.388], [0.156, 1.122, 12.269], [5.964, 1.878, 10.734], [8.358, 9.813, 6.019], [4.127, 9.036, 5.894], [3.829, 6.07, 5.812], [2.122, 2.226, 5.512], [7.318, 6.146, 11.54], [4.874, 0.629, 10.634], [5.762, 9.239, 5.722], [9.495, 8.914, 9.473], [9.153, 4.466, 18.094], [7.465, 3.139, 18.138], [7.354, 1.784, 19.642], [3.866, 9.471, 22.25], [0.365, 5.59, 23.73], [2.113, 1.634, 23.353], [3.854, 8.469, 18.572], [7.362, 4.227, 22.26], [5.674, 5.802, 19.631], [2.115, 6.887, 23.358], [9.104, 5.637, 21.778], [7.366, 8.035, 23.785], [9.102, 0.386, 21.767], [0.364, 8.033, 23.781], [6.429, 4.689, 15.03], [0.364, 4.224, 22.255], [7.345, 9.784, 20.09], [5.531, 9.68, 18.203], [5.441, 2.059, 17.889], [5.617, 8.357, 21.969], [2.049, 2.076, 18.023], [2.113, 5.636, 21.775], [0.367, 7.014, 19.829], [0.312, 8.582, 18.309], [7.362, 2.782, 23.783], [7.364, 9.473, 22.25], [9.111, 3.111, 21.966], [9.081, 5.901, 19.587], [9.113, 8.357, 21.966], [0.363, 9.472, 22.252], [7.359, 0.34, 23.724], [0.316, 4.502, 20.152], [7.379, 8.529, 18.192], [7.513, 2.424, 16.163], [9.11, 1.636, 23.352], [5.612, 3.11, 21.969], [2.144, 0.658, 19.64], [5.616, 5.639, 21.777], [3.856, 1.752, 19.835], [3.876, 7.004, 19.945], [0.366, 3.228, 18.571], [4.187, 1.533, 14.499], [3.866, 0.337, 23.723], [2.116, 3.107, 21.964], [0.364, 2.78, 23.776], [9.114, 0.657, 19.686], [5.611, 0.387, 21.765], [3.865, 8.031, 23.78], [5.935, 4.587, 18.033], [2.114, 8.357, 21.966], [7.389, 4.498, 20.113], [5.616, 6.886, 23.363], [3.845, 9.737, 20.165], [3.742, 3.258, 18.302], [5.612, 1.633, 23.353], [5.337, 7.127, 17.804], [3.891, 4.471, 19.97], [0.356, 0.339, 23.723], [5.599, 0.65, 19.592], [0.375, 9.034, 16.345], [2.072, 5.941, 19.647], [9.201, 7.274, 17.997], [0.396, 9.778, 20.026], [0.4, 1.8, 20.004], [7.361, 5.59, 23.74], [9.113, 6.887, 23.362], [3.861, 2.779, 23.783], [3.864, 4.224, 22.257], [2.111, 0.384, 21.77], [3.965, 3.995, 16.378], [3.864, 5.589, 23.732], [7.446, 8.794, 16.251], [1.917, 4.611, 18.137], [9.344, 1.932, 18.0], [4.694, 7.307, 14.716], [10.378, 2.727, 12.119], [8.826, 0.212, 15.965], [5.023, 3.274, 12.708], [5.535, 2.783, 15.576], [2.34, 9.856, 18.08], [6.953, 8.095, 14.067], [0.992, 5.078, 12.214], [2.238, 10.321, 15.424], [2.148, 7.326, 17.992], [7.294, 7.02, 19.655], [5.172, 5.755, 16.212], [8.607, 4.105, 14.254], [1.049, 6.621, 15.897], [1.663, 9.034, 11.621]]}, "structure_after_r2SCAN": {"cell_angstrom": [10.5, 10.5, 29.0], "elements": "O O Si O O O O Si O O O Si O O O Si O Si Si O O O O O O O Si O Si Si O O O Si O O Si O Si O Si O O O O Si O O Si O Si O O O O Si O O Si O O Si Si O O Si Si O Si Si O O O Hf O Hf O Hf Hf Hf Hf Hf O O O O O Hf O O O O O O O Hf O Hf O Hf O Hf O O Hf O Hf O Hf O O O Hf O O O O Hf O O O O O Hf O Hf Hf O O O Hf O Hf O O O O Hf O Hf O O O O O O O O Sr O In O Sr O Sr O O In Sr Sr Sr", "tags": "01110110011110011111010011011001010100000110011000001100011110110000110111122212122222121112121122212221112212111122212212121121121111112222212111111111111111111", "positions_angstrom": [[8.967, 6.445, 8.258], [2.0, 8.074, 13.85], [3.927, 2.271, 12.971], [4.894, 7.026, 9.631], [9.405, 0.626, 8.144], [8.306, 6.363, 12.75], [9.58, 4.628, 10.422], [9.169, 3.607, 6.389], [5.308, 5.463, 5.43], [9.313, 10.211, 17.835], [0.804, 4.586, 14.694], [0.38, 3.98, 11.198], [5.993, 7.214, 11.918], [7.286, 8.563, 8.022], [1.901, 3.538, 7.671], [3.348, 7.284, 13.499], [8.146, 0.486, 10.566], [2.067, 4.36, 9.017], [9.406, 0.048, 9.65], [2.833, 9.518, 9.762], [4.008, 9.13, 7.511], [3.64, 4.734, 9.276], [6.119, 5.39, 7.863], [0.86, 5.498, 8.931], [5.346, 9.567, 10.81], [9.309, 0.618, 12.896], [3.455, 10.267, 8.506], [7.693, 2.59, 12.358], [4.92, 7.988, 10.943], [6.698, 5.622, 6.311], [3.082, 10.198, 5.349], [0.172, 0.47, 10.604], [2.336, 0.606, 7.682], [1.884, 4.575, 13.517], [7.866, 4.524, 5.964], [2.561, 3.148, 13.11], [9.377, 0.523, 6.517], [7.292, 7.122, 5.955], [1.704, 3.716, 6.068], [3.676, 7.601, 5.215], [1.979, 0.696, 6.087], [3.605, 7.758, 11.909], [3.079, 5.682, 13.637], [3.804, 6.419, 7.395], [4.608, 0.813, 9.029], [6.376, 3.248, 11.614], [6.752, 10.619, 12.898], [8.884, 2.026, 6.065], [8.414, 7.812, 8.932], [9.402, 3.874, 7.974], [4.685, 5.792, 8.586], [0.396, 0.261, 5.94], [3.899, 1.163, 11.757], [1.547, 3.421, 10.221], [2.661, 4.949, 5.505], [9.754, 5.168, 8.879], [0.123, 4.007, 5.707], [1.388, 0.445, 12.942], [7.857, 0.922, 12.153], [6.76, 4.748, 11.105], [7.795, 7.151, 10.257], [7.172, 8.71, 6.388], [0.203, 1.101, 12.157], [6.022, 2.004, 10.617], [8.358, 9.813, 6.019], [4.127, 9.036, 5.894], [3.829, 6.07, 5.812], [2.122, 2.226, 5.512], [7.294, 6.277, 11.54], [4.975, 0.697, 10.608], [5.762, 9.239, 5.722], [9.521, 8.905, 9.45], [9.407, 4.902, 17.591], [7.707, 3.558, 17.75], [7.591, 2.205, 19.227], [4.118, 9.918, 21.8], [0.617, 6.037, 23.28], [2.365, 2.082, 22.903], [4.105, 8.862, 18.136], [7.614, 4.674, 21.81], [5.911, 6.225, 19.186], [2.366, 7.334, 22.908], [9.356, 6.084, 21.328], [7.618, 8.482, 23.334], [9.354, 0.834, 21.317], [0.616, 8.48, 23.33], [6.53, 4.996, 14.657], [0.616, 4.671, 21.805], [7.583, 10.214, 19.642], [5.789, 10.053, 17.768], [5.681, 2.417, 17.48], [5.869, 8.804, 21.519], [2.28, 2.478, 17.626], [2.365, 6.083, 21.324], [0.624, 7.455, 19.413], [0.6, 9.017, 17.935], [7.614, 3.229, 23.332], [7.616, 9.92, 21.8], [9.362, 3.558, 21.516], [9.343, 6.307, 19.141], [9.365, 8.804, 21.516], [0.615, 9.919, 21.801], [7.61, 0.787, 23.274], [0.55, 4.94, 19.685], [7.654, 8.957, 17.805], [7.744, 2.788, 15.775], [9.362, 2.083, 22.902], [5.864, 3.557, 21.518], [2.382, 1.085, 19.212], [5.867, 6.086, 21.326], [4.101, 2.18, 19.421], [4.131, 7.444, 19.527], [0.615, 3.64, 18.12], [4.332, 1.63, 14.394], [4.117, 0.784, 23.273], [2.368, 3.554, 21.513], [0.616, 3.227, 23.325], [9.364, 1.104, 19.264], [5.863, 0.834, 21.314], [4.116, 8.479, 23.33], [6.106, 4.941, 17.624], [2.366, 8.804, 21.516], [7.66, 4.914, 19.633], [5.868, 7.333, 22.913], [4.101, 10.172, 19.704], [3.964, 3.646, 17.919], [5.864, 2.08, 22.903], [5.549, 7.479, 17.364], [4.122, 4.918, 19.541], [0.608, 0.786, 23.273], [5.836, 1.047, 19.151], [0.552, 9.392, 15.976], [2.329, 6.364, 19.214], [9.498, 7.649, 17.548], [0.661, 10.234, 19.615], [0.638, 2.248, 19.579], [7.613, 6.037, 23.29], [9.365, 7.334, 22.912], [4.113, 3.226, 23.332], [4.116, 4.671, 21.807], [2.363, 0.832, 21.32], [4.126, 4.234, 15.965], [4.116, 6.036, 23.282], [7.73, 9.224, 15.874], [2.164, 5.033, 17.702], [9.576, 2.356, 17.583], [4.561, 7.65, 14.513], [10.436, 2.71, 12.091], [9.187, 0.574, 15.593], [5.115, 3.364, 12.622], [5.727, 3.033, 15.262], [2.553, 10.237, 17.666], [6.874, 8.442, 13.899], [1.01, 5.087, 12.18], [2.51, 10.286, 15.042], [2.395, 7.719, 17.554], [7.547, 7.427, 19.2], [5.244, 6.028, 15.836], [8.756, 4.364, 14.098], [0.858, 6.81, 15.766], [1.449, 8.855, 11.432]]}, "run_times": ["melt and quench of 2 cells with the learned potential PET-MAD, 64 runs (161 atoms): 3,834 to 8,552 s each on 4 vCPUs (AMD EPYC).", "r²SCAN relaxation, 128 runs (161 atoms): 103 to 1,333 s each on 16 vCPUs (AMD EPYC, Intel Xeon).", "HSE06 single point, 4 runs (161 atoms): 414 to 574 s each on 16 vCPUs (AMD EPYC)."]}